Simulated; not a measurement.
{"material": "amorphous Al₀.₉Hf₀.₁O₁.₅₅ on monolayer WS₂", "family": "amorphous insulators on monolayer channels", "design": {"channel": "WS2", "host": "Al", "guest": "Hf", "share": 0.1, "nitrogen": 0}, "what": "one cell of amorphous Al₀.₉Hf₀.₁O₁.₅₅", "formula": "Al42Hf5O73", "method": "Quenched from the melt with the learned potential PET-MAD, which also gave the vibrations, and relaxed with its cell in r²SCAN (our DFT code). The gap with vibrations is from one snapshot, so its difference from the gap at rest is noisy. A gap is at Γ. It passes over one filled level for every 20 anions, and up to as many empty ones that are spread over fewer than ten atoms. Our DFT code is version 0.2.0, and VASP is version 6.6.1, in our patched build r10. PET-MAD gives forces in two ways, as the gradient of its energy and by a quicker direct prediction, which needn't agree with it. This cell was quenched with the gradient, and the glasses in the method's own check against measurements with the direct forces. The optical permittivity is from r²SCAN in VASP.", "check_against_measurements": {"summary": "This method failed its check, against 20 barriers for holes by photoemission on MoS₂ and WS₂ of one or more layers. A change of insulator was 1.31 eV off (root mean square), where 0.5 was allowed and predicting no change gives 1.28. The values were 1.0 eV off, and the worst, one each of TiO₂ and ZnO, 2.5 eV. Three changes of channel on silica were 0.95 eV off, against 0.57. Six conduction edges by internal photoemission were from 0.4 eV too low to 1.4 eV too high. These figures are from before hydrogen was tethered to the anions in the melt. The channel's gap, which the barrier for electrons subtracts, is unchecked, as are the density, the permittivity and the bonds.", "properties": {}}, "caveats": ["By our own rule, a cell is partly crystallised if its cations' strongest Bragg peak is over half a perfect crystal's. Glassy ones have 0.15 to 0.4 of it, and some lie between.", "The hybrid's gaps of these glasses can miss those of real films by about 2 eV either way. Silica's is 9.9 eV against a measured 8.9 (Afanas'ev and Stesmans, 2000)."], "quench_ps": 14.1, "partly_crystallised": false, "density_g_cm3": 3.953, "optical_permittivity_zz": 2.939, "gap_ev": {"r2scan": 4.507, "hse06": 5.562, "dielectric_dependent_pbe0": 7.213, "dielectric_dependent_pbe0_with_vibrations": 6.941}, "cations": {"Al": {"anions_around": 4.667, "median_bond_angstrom": 1.816}, "Hf": {"anions_around": 6.8, "median_bond_angstrom": 2.123}}, "largest_force_left_ev_angstrom": 0.024, "structure_from_learned_potential": {"lattice_angstrom": [[11.023, 0.0, 0.0], [0.0, 11.023, 0.0], [0.0, 0.0, 11.023]], "sites_fractional": [["Al", 0.1791, 0.1854, 0.4371], ["O", 0.1151, 0.1268, 0.7983], ["Al", 0.6306, 0.4729, 0.7139], ["O", 0.6713, 0.2601, 0.3055], ["O", 0.3966, 0.7219, 0.5684], ["O", 0.0479, 0.0245, 0.0161], ["O", 0.0446, 0.3262, 0.0748], ["Al", 0.6836, 0.7106, 0.292], ["O", 0.5464, 0.7029, 0.3767], ["Al", 0.7987, 0.9013, 0.5139], ["O", 0.4135, 0.7784, 0.8086], ["Hf", 0.3231, 0.0721, 0.2386], ["O", 0.8034, 0.7669, 0.383], ["O", 0.2605, 0.8501, 0.9437], ["Al", 0.1275, 0.5158, 0.7261], ["O", 0.6589, 0.0341, 0.1909], ["O", 0.5101, 0.0398, 0.757], ["O", 0.964, 0.9236, 0.5592], ["O", 0.6813, 0.805, 0.8166], ["O", 0.0912, 0.6742, 0.7942], ["O", 0.921, 0.1655, 0.6429], ["O", 0.7028, 0.179, 0.7616], ["O", 0.9085, 0.9318, 0.1927], ["O", 0.7357, 0.5483, 0.6146], ["O", 0.5602, 0.2006, 0.9393], ["Al", 0.174, 0.0978, 0.9528], ["Al", 0.8867, 0.2657, 0.1029], ["O", 0.0906, 0.3047, 0.5042], ["Al", 0.3977, 0.9433, 0.8426], ["Al", 0.3239, 0.5823, 0.5922], ["Al", 0.2942, 0.4525, 0.8995], ["Hf", 0.6746, 0.9881, 0.8149], ["Al", 0.2977, 0.8505, 0.0945], ["O", 0.3181, 0.0848, 0.887], ["O", 0.3024, 0.9469, 0.7043], ["O", 0.6624, 0.3916, 0.8409], ["Al", 0.4521, 0.0956, 0.5316], ["Al", 0.9475, 0.3091, 0.5782], ["O", 0.9787, 0.4969, 0.396], ["O", 0.5236, 0.659, 0.0098], ["O", 0.2639, 0.7213, 0.1772], ["Al", 0.5472, 0.5499, 0.1128], ["Al", 0.6362, 0.3171, 0.4755], ["O", 0.0501, 0.8392, 0.3495], ["Al", 0.018, 0.0487, 0.6802], ["O", 0.5763, 0.6153, 0.7583], ["O", 0.7877, 0.0262, 0.4165], ["O", 0.1613, 0.8163, 0.5815], ["Al", 0.4562, 0.297, 0.0244], ["O", 0.6791, 0.7887, 0.5728], ["Al", 0.5327, 0.7908, 0.5125], ["O", 0.9248, 0.7908, 0.9884], ["O", 0.4666, 0.9357, 0.5207], ["O", 0.9283, 0.6587, 0.2009], ["Al", 0.2764, 0.708, 0.859], ["Al", 0.0073, 0.385, 0.9278], ["Al", 0.9423, 0.9433, 0.9295], ["Al", 0.0459, 0.0297, 0.1868], ["Al", 0.8851, 0.5609, 0.6503], ["Al", 0.3143, 0.8647, 0.5655], ["O", 0.6965, 0.8038, 0.1581], ["O", 0.6044, 0.45, 0.3856], ["Al", 0.9577, 0.6656, 0.8968], ["Al", 0.4804, 0.5479, 0.3652], ["Al", 0.7211, 0.2614, 0.9117], ["O", 0.4094, 0.3504, 0.8676], ["O", 0.5391, 0.915, 0.9552], ["O", 0.3082, 0.3865, 0.0632], ["O", 0.9765, 0.4383, 0.6839], ["O", 0.7337, 0.2293, 0.0742], ["O", 0.1496, 0.0728, 0.5711], ["O", 0.999, 0.9131, 0.7804], ["O", 0.5538, 0.3705, 0.6217], ["O", 0.3449, 0.1337, 0.4116], ["O", 0.1415, 0.4916, 0.1948], ["O", 0.2112, 0.16, 0.1085], ["O", 0.9533, 0.6837, 0.5769], ["O", 0.8519, 0.4079, 0.1841], ["O", 0.5693, 0.392, 0.1083], ["Al", 0.7063, 0.6958, 0.7025], ["O", 0.4517, 0.1848, 0.1562], ["Hf", 0.9705, 0.6792, 0.3898], ["Al", 0.9749, 0.5094, 0.1528], ["Al", 0.5824, 0.917, 0.1096], ["O", 0.9245, 0.1483, 0.2057], ["O", 0.9736, 0.5348, 0.9862], ["Hf", 0.1569, 0.462, 0.4024], ["Al", 0.8616, 0.7931, 0.1376], ["O", 0.6744, 0.5738, 0.2092], ["O", 0.2692, 0.8959, 0.4057], ["O", 0.4254, 0.9266, 0.166], ["O", 0.1136, 0.0715, 0.3412], ["O", 0.7548, 0.9883, 0.6479], ["O", 0.8514, 0.649, 0.7815], ["O", 0.8041, 0.0142, 0.9348], ["O", 0.2965, 0.5632, 0.7567], ["O", 0.1941, 0.9377, 0.1808], ["Al", 0.1062, 0.943, 0.4623], ["Al", 0.2784, 0.5654, 0.1358], ["O", 0.1444, 0.4097, 0.8482], ["O", 0.5964, 0.1654, 0.5353], ["Al", 0.6944, 0.4113, 0.2419], ["O", 0.2718, 0.5947, 0.9764], ["Al", 0.0319, 0.7976, 0.6661], ["O", 0.4199, 0.5487, 0.2156], ["Al", 0.1868, 0.3198, 0.1524], ["Al", 0.758, 0.1462, 0.6037], ["Al", 0.2549, 0.0974, 0.7186], ["Al", 0.1984, 0.7893, 0.3078], ["O", 0.8832, 0.2914, 0.9273], ["O", 0.7904, 0.301, 0.5319], ["O", 0.3675, 0.1847, 0.645], ["O", 0.1718, 0.5307, 0.5775], ["O", 0.3599, 0.5037, 0.4572], ["Al", 0.809, 0.0437, 0.2621], ["Hf", 0.5161, 0.2348, 0.7579], ["O", 0.1597, 0.6468, 0.374], ["Al", 0.6149, 0.1877, 0.1738], ["Al", 0.5486, 0.7303, 0.8749], ["O", 0.2098, 0.3002, 0.3111]]}, "structure_after_r2scan": {"lattice_angstrom": [[11.004, -0.237, -0.053], [-0.237, 11.314, 0.203], [-0.053, 0.203, 10.783]], "sites_fractional": [["Al", 0.1821, 0.1846, 0.4439], ["O", 0.1139, 0.1295, 0.7982], ["Al", 0.6283, 0.4811, 0.7072], ["O", 0.6594, 0.2629, 0.3117], ["O", 0.3958, 0.7231, 0.5565], ["O", 0.0484, 0.0176, 0.0119], ["O", 0.0426, 0.3322, 0.0938], ["Al", 0.6746, 0.701, 0.2733], ["O", 0.5502, 0.6938, 0.3749], ["Al", 0.7984, 0.9231, 0.5278], ["O", 0.4055, 0.7851, 0.7937], ["Hf", 0.3206, 0.0613, 0.2571], ["O", 0.8175, 0.7344, 0.3309], ["O", 0.261, 0.8434, 0.9374], ["Al", 0.1256, 0.5193, 0.7297], ["O", 0.6569, 0.0331, 0.1837], ["O", 0.51, 0.0492, 0.7449], ["O", 0.9607, 0.9254, 0.5635], ["O", 0.6712, 0.8112, 0.8018], ["O", 0.0904, 0.6739, 0.7999], ["O", 0.92, 0.1693, 0.6463], ["O", 0.704, 0.1838, 0.7771], ["O", 0.9152, 0.9263, 0.1882], ["O", 0.7377, 0.5591, 0.6105], ["O", 0.5515, 0.2069, 0.9402], ["Al", 0.1723, 0.0992, 0.9538], ["Al", 0.8818, 0.2685, 0.1128], ["O", 0.0926, 0.3037, 0.5073], ["Al", 0.3948, 0.9445, 0.836], ["Al", 0.3234, 0.585, 0.5905], ["Al", 0.2959, 0.4506, 0.9033], ["Hf", 0.6699, 0.9916, 0.822], ["Al", 0.2947, 0.8603, 0.0909], ["O", 0.3124, 0.0725, 0.8865], ["O", 0.3194, 0.9693, 0.678], ["O", 0.6669, 0.3985, 0.8359], ["Al", 0.454, 0.079, 0.5677], ["Al", 0.9496, 0.3137, 0.5815], ["O", 0.9896, 0.4879, 0.3735], ["O", 0.5166, 0.6517, 0.9897], ["O", 0.2693, 0.7307, 0.1782], ["Al", 0.5418, 0.546, 0.0982], ["Al", 0.6336, 0.3177, 0.4734], ["O", 0.0521, 0.8322, 0.3607], ["Al", 0.0115, 0.0508, 0.6845], ["O", 0.5717, 0.6207, 0.7383], ["O", 0.7827, 0.008, 0.3985], ["O", 0.1643, 0.8267, 0.5904], ["Al", 0.4521, 0.2943, 0.0261], ["O", 0.6956, 0.794, 0.5565], ["Al", 0.5398, 0.7901, 0.5022], ["O", 0.9175, 0.7826, 0.9975], ["O", 0.4816, 0.9299, 0.5162], ["O", 0.9679, 0.6547, 0.1939], ["Al", 0.2725, 0.7045, 0.8597], ["Al", 0.0085, 0.3891, 0.9401], ["Al", 0.9367, 0.9315, 0.9388], ["Al", 0.0504, 0.0343, 0.1814], ["Al", 0.8838, 0.5639, 0.6607], ["Al", 0.3224, 0.8632, 0.5595], ["O", 0.6847, 0.8075, 0.1502], ["O", 0.6057, 0.4509, 0.3795], ["Al", 0.9563, 0.6633, 0.9101], ["Al", 0.4826, 0.5425, 0.3641], ["Al", 0.7174, 0.2715, 0.9177], ["O", 0.4124, 0.3612, 0.8584], ["O", 0.5312, 0.9221, 0.9488], ["O", 0.3077, 0.3654, 0.0544], ["O", 0.9728, 0.443, 0.6852], ["O", 0.7255, 0.235, 0.0826], ["O", 0.1418, 0.0747, 0.575], ["O", 0.9956, 0.911, 0.7853], ["O", 0.5556, 0.3774, 0.6153], ["O", 0.3457, 0.123, 0.4296], ["O", 0.1591, 0.4871, 0.2004], ["O", 0.1983, 0.1538, 0.1164], ["O", 0.9589, 0.6822, 0.5796], ["O", 0.8469, 0.4062, 0.1884], ["O", 0.5624, 0.3935, 0.1033], ["Al", 0.7119, 0.7023, 0.6957], ["O", 0.4476, 0.1793, 0.1652], ["Hf", 0.9802, 0.6663, 0.3898], ["Al", 0.9842, 0.5007, 0.1722], ["Al", 0.5771, 0.9176, 0.1077], ["O", 0.9231, 0.1404, 0.1985], ["O", 0.9766, 0.5308, 0.9931], ["Hf", 0.1676, 0.4567, 0.4029], ["Al", 0.8712, 0.7793, 0.1624], ["O", 0.673, 0.5714, 0.1899], ["O", 0.2735, 0.9005, 0.4007], ["O", 0.4234, 0.9305, 0.1664], ["O", 0.1189, 0.0688, 0.3422], ["O", 0.7506, 0.0046, 0.6519], ["O", 0.8488, 0.6537, 0.7878], ["O", 0.8022, 0.0029, 0.9413], ["O", 0.2946, 0.5698, 0.7581], ["O", 0.1904, 0.9337, 0.1812], ["Al", 0.1061, 0.9423, 0.4665], ["Al", 0.2783, 0.5832, 0.1434], ["O", 0.1423, 0.4111, 0.8525], ["O", 0.5941, 0.1722, 0.5506], ["Al", 0.6871, 0.4103, 0.2328], ["O", 0.2718, 0.5888, 0.9805], ["Al", 0.0312, 0.7991, 0.6721], ["O", 0.4206, 0.5489, 0.2107], ["Al", 0.1915, 0.3133, 0.1573], ["Al", 0.7538, 0.1631, 0.6212], ["Al", 0.2502, 0.1018, 0.7166], ["Al", 0.1972, 0.792, 0.3072], ["O", 0.8818, 0.2959, 0.9364], ["O", 0.79, 0.3079, 0.5373], ["O", 0.363, 0.1984, 0.6525], ["O", 0.1708, 0.5277, 0.5776], ["O", 0.3619, 0.5024, 0.4614], ["Al", 0.8106, 0.0269, 0.2445], ["Hf", 0.5138, 0.2468, 0.7555], ["O", 0.1684, 0.647, 0.3758], ["Al", 0.6099, 0.1799, 0.1851], ["Al", 0.5393, 0.7265, 0.8529], ["O", 0.2186, 0.2976, 0.3192]]}, "run_times": ["r²SCAN and HSE06 on the channel in our DFT code, 2 runs (3 to 12 atoms): 22 to 28 s each on 16 vCPUs (AMD EPYC, Intel Xeon).", "melt and quench of the film with PET-MAD, 16 runs (142 atoms): 1,057 to 2,315 s each on 4 vCPUs (AMD EPYC, Intel Xeon).", "relaxation of the sheet on the film with PET-MAD and D3, 16 runs (178 atoms): 296 to 749 s each on 4 vCPUs (AMD EPYC, Intel Xeon).", "r²SCAN+rVV10 relaxation of the stack in our DFT code, 16 runs (178 atoms): 71 to 181 s each on 16 vCPUs (AMD EPYC, Intel Xeon).", "melt, quench and vibrations of the glass with PET-MAD, on its energy's gradient, 6 runs (120 atoms): 5,559 to 5,728 s each on 4 vCPUs (AMD EPYC).", "r²SCAN relaxation of the glass in our DFT code, 6 runs (120 atoms): 136 to 316 s each on 16 vCPUs (AMD EPYC, Intel Xeon).", "levels of the glass in our DFT code, once with HSE06 and twice with dielectric-dependent PBE0, 6 runs (120 atoms): 265 to 451 s each on 16 vCPUs (AMD EPYC, Intel Xeon)."]}